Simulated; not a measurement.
{"material": "amorphous Ga₀.₈Ti₀.₂O₁.₆ on GaN", "family": "amorphous insulators on GaN and silicon carbide", "design": {"channel": "GaN", "host": "Ga", "guest": "Ti", "share": 0.2, "nitrogen": 0}, "what": "one cell of amorphous Ga₀.₈Ti₀.₂O₁.₆", "formula": "Ga36Ti9O72", "method": "Quenched from the melt with the learned potential PET-MAD, which also gave the vibrations, and relaxed with its cell in r²SCAN (our DFT code). The gap with vibrations is from one snapshot, so its difference from the gap at rest is noisy. A gap is at Γ. It passes over one filled level for every 20 anions, and up to as many empty ones that are spread over fewer than ten atoms. The optical permittivity is from r²SCAN in VASP.", "check_against_measurements": {"summary": "Barriers for holes were compared with 18 photoemission values from three groups, mostly of simple oxides on GaN. A change of insulator within one group's values was 0.63 eV off, against 1.03 eV for predicting no change, but among the metal oxides alone it was hardly better than predicting no change. Barriers for electrons failed the same check (1.6 eV off, no better than no change), and oxynitrides, the interface's own dipole and the other properties are unchecked.", "properties": {"barrier for holes": {"bar": "missed, with an error in a change of 0.63 eV, where 0.5 was allowed and predicting no change gives 1.03", "least_change_taken_as_resolved": "0.65 eV"}}, "failed": {"barrier for electrons": "an error in a change of 1.63 eV, against a bar of 0.50 and 1.60 for predicting no change"}}, "known_limit": "Against 12 measured cases on GaN and SiC, ten of this method's conduction edges were within about 0.8 eV, as often high as low. MgO's was about 3 eV too low, and that of an oxide of Al and Ti 1.5 eV too high. So a change in the barrier for electrons between insulators was no better than predicting none.", "caveats": ["By our own rule, a cell is partly crystallised if its cations' strongest Bragg peak is over half a perfect crystal's. Glassy ones have 0.15 to 0.4 of it, and some lie between.", "The hybrid's gaps of these glasses can miss those of real films by about 2 eV either way. Silica's is 9.9 eV against a measured 8.9 (Afanas'ev and Stesmans, 2000), and MgO's barriers on GaN are 2.3 eV for holes and 0.1 for electrons, against a measured 1.2 and 2.8 (Supardan and colleagues, 2019)."], "quench_ps": 14.4, "partly_crystallised": false, "density_g_cm3": 4.819, "optical_permittivity_zz": 3.812, "gap_ev": {"r2scan": 3.182, "hse06": 4.322, "dielectric_dependent_pbe0": 5.187, "dielectric_dependent_pbe0_with_vibrations": 4.937}, "cations": {"Ga": {"anions_around": 4.75, "median_bond_angstrom": 1.903}, "Ti": {"anions_around": 5.556, "median_bond_angstrom": 1.944}}, "largest_force_left_ev_angstrom": 0.02, "structure_from_learned_potential": {"lattice_angstrom": [[11.328, 0.0, 0.0], [0.0, 11.328, 0.0], [0.0, 0.0, 11.328]], "sites_fractional": [["O", 0.9589, 0.4941, 0.8355], ["Ga", 0.0147, 0.4862, 0.6791], ["O", 0.3761, 0.8627, 0.7287], ["O", 0.1413, 0.3907, 0.2068], ["Ga", 0.3147, 0.5224, 0.7581], ["O", 0.6888, 0.504, 0.2192], ["Ti", 0.7435, 0.1444, 0.7375], ["Ti", 0.071, 0.218, 0.1481], ["Ga", 0.4982, 0.3288, 0.7837], ["O", 0.3312, 0.0248, 0.4184], ["O", 0.497, 0.3028, 0.9481], ["Ga", 0.2504, 0.0377, 0.2805], ["O", 0.9393, 0.7544, 0.9514], ["Ga", 0.8522, 0.7834, 0.0955], ["O", 0.2073, 0.9381, 0.8785], ["O", 0.9952, 0.0868, 0.6693], ["Ga", 0.8293, 0.8934, 0.3535], ["Ga", 0.2519, 0.8851, 0.4836], ["O", 0.7721, 0.9797, 0.7259], ["Ti", 0.8773, 0.3842, 0.9367], ["O", 0.7095, 0.7797, 0.35], ["O", 0.7576, 0.1429, 0.5629], ["O", 0.9537, 0.7831, 0.4003], ["O", 0.8102, 0.57, 0.4513], ["O", 0.864, 0.2382, 0.7851], ["Ga", 0.3868, 0.1562, 0.4932], ["O", 0.6251, 0.2623, 0.7068], ["O", 0.0508, 0.497, 0.5053], ["Ga", 0.6991, 0.6133, 0.338], ["O", 0.1726, 0.7397, 0.5455], ["O", 0.9141, 0.999, 0.4551], ["Ga", 0.6004, 0.3196, 0.3835], ["O", 0.8479, 0.4127, 0.6191], ["O", 0.7593, 0.295, 0.3604], ["O", 0.084, 0.3353, 0.7072], ["O", 0.5737, 0.4753, 0.749], ["O", 0.7275, 0.3532, 0.9325], ["Ga", 0.8873, 0.6911, 0.5245], ["Ga", 0.9621, 0.2463, 0.6478], ["O", 0.175, 0.7136, 0.8543], ["O", 0.4302, 0.119, 0.6431], ["Ti", 0.0683, 0.7724, 0.2809], ["Ga", 0.7145, 0.0357, 0.1723], ["Ga", 0.4252, 0.7303, 0.6331], ["O", 0.3957, 0.7984, 0.0112], ["Ga", 0.8341, 0.3128, 0.2114], ["Ga", 0.6413, 0.066, 0.4777], ["Ti", 0.194, 0.5778, 0.4968], ["O", 0.9429, 0.1856, 0.2544], ["O", 0.1264, 0.8254, 0.1086], ["O", 0.7412, 0.6633, 0.7881], ["O", 0.6748, 0.1087, 0.8902], ["Ga", 0.8987, 0.9539, 0.6162], ["O", 0.3508, 0.4079, 0.1333], ["O", 0.309, 0.4951, 0.9257], ["Ga", 0.0921, 0.7103, 0.9976], ["Ga", 0.3262, 0.7903, 0.8699], ["O", 0.9612, 0.2661, 0.4861], ["O", 0.0207, 0.8708, 0.7099], ["O", 0.931, 0.3176, 0.0729], ["O", 0.1044, 0.5637, 0.0663], ["Ga", 0.8691, 0.6293, 0.872], ["Ga", 0.1998, 0.2885, 0.816], ["O", 0.6055, 0.8353, 0.8408], ["Ga", 0.1029, 0.7259, 0.7009], ["Ga", 0.4467, 0.8983, 0.1218], ["O", 0.8318, 0.5341, 0.0056], ["O", 0.221, 0.1345, 0.7794], ["O", 0.2999, 0.276, 0.4349], ["O", 0.3656, 0.5708, 0.5792], ["Ti", 0.1179, 0.0026, 0.7378], ["O", 0.4084, 0.6549, 0.7928], ["Ti", 0.2974, 0.3567, 0.2988], ["O", 0.3141, 0.9971, 0.1359], ["Ga", 0.1855, 0.9634, 0.0378], ["Ga", 0.4452, 0.4522, 0.0099], ["O", 0.5895, 0.9224, 0.5135], ["O", 0.4695, 0.393, 0.3242], ["O", 0.2055, 0.1894, 0.2429], ["O", 0.73, 0.0422, 0.3364], ["O", 0.1483, 0.3053, 0.9698], ["Ga", 0.6888, 0.5785, 0.0763], ["O", 0.8427, 0.9259, 0.1807], ["Ga", 0.5791, 0.6313, 0.8145], ["Ga", 0.6943, 0.817, 0.7036], ["O", 0.5426, 0.6382, 0.3897], ["Ga", 0.8712, 0.1529, 0.4082], ["O", 0.9609, 0.6469, 0.6648], ["Ga", 0.4569, 0.5123, 0.4488], ["O", 0.5362, 0.1752, 0.4243], ["O", 0.9206, 0.4417, 0.2835], ["O", 0.288, 0.5015, 0.385], ["O", 0.4435, 0.0439, 0.8796], ["Ga", 0.6403, 0.2326, 0.9914], ["O", 0.5606, 0.5601, 0.9763], ["O", 0.3893, 0.7938, 0.4852], ["Ga", 0.5851, 0.9716, 0.915], ["O", 0.3406, 0.3563, 0.7451], ["O", 0.5873, 0.9828, 0.0809], ["O", 0.7037, 0.7365, 0.0817], ["O", 0.1724, 0.5588, 0.6834], ["Ti", 0.54, 0.811, 0.4041], ["O", 0.2159, 0.9739, 0.6199], ["O", 0.583, 0.7072, 0.6451], ["Ga", 0.2078, 0.4361, 0.0471], ["O", 0.9533, 0.6929, 0.189], ["O", 0.7099, 0.1986, 0.135], ["Ga", 0.9018, 0.4226, 0.4487], ["O", 0.4857, 0.8709, 0.2737], ["O", 0.1273, 0.6341, 0.3264], ["O", 0.8067, 0.8177, 0.5817], ["Ga", 0.0397, 0.5293, 0.2172], ["O", 0.595, 0.426, 0.5092], ["Ti", 0.3575, 0.0304, 0.7514], ["Ga", 0.6854, 0.4134, 0.6442], ["O", 0.0812, 0.0831, 0.0711], ["O", 0.1656, 0.9016, 0.3368]]}, "structure_after_r2scan": {"lattice_angstrom": [[11.447, -0.183, -0.086], [-0.183, 11.398, 0.042], [-0.086, 0.042, 10.813]], "sites_fractional": [["O", 0.962, 0.4893, 0.8382], ["Ga", 0.0259, 0.4889, 0.6785], ["O", 0.3759, 0.8696, 0.7232], ["O", 0.1373, 0.3893, 0.208], ["Ga", 0.3357, 0.5127, 0.7358], ["O", 0.6673, 0.462, 0.2359], ["Ti", 0.7392, 0.1592, 0.7385], ["Ti", 0.0795, 0.2185, 0.1304], ["Ga", 0.48, 0.3048, 0.758], ["O", 0.3497, 0.0321, 0.4246], ["O", 0.4853, 0.2875, 0.9369], ["Ga", 0.263, 0.0493, 0.2839], ["O", 0.9166, 0.7478, 0.9423], ["Ga", 0.842, 0.7581, 0.101], ["O", 0.2227, 0.9375, 0.874], ["O", 0.9879, 0.1001, 0.6903], ["Ga", 0.8332, 0.8954, 0.3605], ["Ga", 0.2577, 0.8958, 0.4898], ["O", 0.7607, 0.9883, 0.7296], ["Ti", 0.8684, 0.3827, 0.9317], ["O", 0.7121, 0.786, 0.3762], ["O", 0.7639, 0.1534, 0.568], ["O", 0.9556, 0.7861, 0.3993], ["O", 0.8072, 0.5741, 0.4373], ["O", 0.8575, 0.2531, 0.8035], ["Ga", 0.4005, 0.1689, 0.5012], ["O", 0.6377, 0.2877, 0.719], ["O", 0.0389, 0.5124, 0.5006], ["Ga", 0.6953, 0.6204, 0.3168], ["O", 0.1766, 0.7532, 0.5525], ["O", 0.9174, 0.0011, 0.4679], ["Ga", 0.6129, 0.3462, 0.3661], ["O", 0.851, 0.4125, 0.6181], ["O", 0.7691, 0.2919, 0.3637], ["O", 0.0817, 0.3372, 0.7109], ["O", 0.5161, 0.4742, 0.7426], ["O", 0.7114, 0.365, 0.9763], ["Ga", 0.8803, 0.6912, 0.5239], ["Ga", 0.9521, 0.258, 0.652], ["O", 0.1657, 0.717, 0.8597], ["O", 0.4383, 0.1468, 0.6694], ["Ti", 0.074, 0.7836, 0.2817], ["Ga", 0.7218, 0.0241, 0.1668], ["Ga", 0.4188, 0.7363, 0.6289], ["O", 0.3941, 0.7894, 0.0189], ["Ga", 0.8391, 0.2991, 0.2053], ["Ga", 0.6467, 0.0805, 0.47], ["Ti", 0.1895, 0.5834, 0.4922], ["O", 0.9472, 0.1791, 0.2461], ["O", 0.1242, 0.8318, 0.1063], ["O", 0.7214, 0.5806, 0.7639], ["O", 0.6646, 0.1072, 0.8866], ["Ga", 0.8974, 0.9579, 0.6366], ["O", 0.3498, 0.4066, 0.1331], ["O", 0.3063, 0.4784, 0.9091], ["Ga", 0.072, 0.7108, 0.0025], ["Ga", 0.3202, 0.7871, 0.8721], ["O", 0.9696, 0.2716, 0.4841], ["O", 0.0259, 0.883, 0.7211], ["O", 0.9338, 0.3108, 0.0607], ["O", 0.1092, 0.565, 0.0627], ["Ga", 0.864, 0.6207, 0.8422], ["Ga", 0.2014, 0.2945, 0.8161], ["O", 0.626, 0.8092, 0.8317], ["Ga", 0.1002, 0.739, 0.7031], ["Ga", 0.4507, 0.8978, 0.1228], ["O", 0.831, 0.5365, 0.9979], ["O", 0.2286, 0.1371, 0.805], ["O", 0.2924, 0.2655, 0.4433], ["O", 0.3677, 0.5799, 0.5662], ["Ti", 0.1189, 0.0212, 0.7416], ["O", 0.4064, 0.6634, 0.791], ["Ti", 0.2904, 0.3535, 0.3044], ["O", 0.3246, 0.9994, 0.1361], ["Ga", 0.1927, 0.9663, 0.0377], ["Ga", 0.4401, 0.4359, 0.9975], ["O", 0.5967, 0.939, 0.5319], ["O", 0.457, 0.3956, 0.3418], ["O", 0.213, 0.1921, 0.2319], ["O", 0.7393, 0.0406, 0.3368], ["O", 0.1499, 0.3021, 0.9782], ["Ga", 0.6885, 0.5216, 0.076], ["O", 0.8382, 0.9076, 0.1771], ["Ga", 0.5691, 0.622, 0.82], ["Ga", 0.6695, 0.8476, 0.6646], ["O", 0.5384, 0.6441, 0.3641], ["Ga", 0.8859, 0.1523, 0.4073], ["O", 0.9581, 0.6505, 0.6776], ["Ga", 0.4702, 0.5204, 0.4517], ["O", 0.5468, 0.1947, 0.4266], ["O", 0.9164, 0.4423, 0.2705], ["O", 0.2616, 0.4888, 0.3894], ["O", 0.4545, 0.0182, 0.8921], ["Ga", 0.6273, 0.2273, 0.991], ["O", 0.5547, 0.5535, 0.9831], ["O", 0.3877, 0.8031, 0.4754], ["Ga", 0.601, 0.9518, 0.9031], ["O", 0.3266, 0.3463, 0.7189], ["O", 0.6046, 0.9511, 0.0739], ["O", 0.7134, 0.6738, 0.1499], ["O", 0.1806, 0.559, 0.6771], ["Ti", 0.5467, 0.8092, 0.4126], ["O", 0.2173, 0.9962, 0.6204], ["O", 0.5758, 0.7221, 0.6056], ["Ga", 0.2086, 0.4415, 0.0478], ["O", 0.9682, 0.6902, 0.178], ["O", 0.7092, 0.1838, 0.1332], ["Ga", 0.8917, 0.4224, 0.4427], ["O", 0.5046, 0.887, 0.2804], ["O", 0.1348, 0.6466, 0.3234], ["O", 0.815, 0.8142, 0.6022], ["Ga", 0.0441, 0.5286, 0.2181], ["O", 0.6088, 0.445, 0.5085], ["Ti", 0.3575, 0.0302, 0.7671], ["Ga", 0.6879, 0.4438, 0.6589], ["O", 0.0865, 0.0808, 0.0563], ["O", 0.1694, 0.9159, 0.3381]]}, "run_times": ["r²SCAN and HSE06 on the channel's crystal in our DFT code (4 atoms): 11 s on 16 vCPUs (Intel Xeon).", "melt, quench and vibrations of the glass with PET-MAD, 6 runs (117 atoms): 940 to 2,335 s each on 4 vCPUs (AMD EPYC, Intel Xeon).", "r²SCAN relaxation of the glass in our DFT code, 6 runs (117 atoms): 275 to 607 s each on 16 vCPUs (Intel Xeon).", "levels of the glass in our DFT code, once with HSE06 and twice with dielectric-dependent PBE0, 6 runs (117 atoms): 354 to 518 s each on 16 vCPUs (AMD EPYC, Intel Xeon).", "melt and quench of the insulator on the channel with PET-MAD, 10 runs (307 atoms): 1,610 to 1,977 s each on 16 vCPUs (AMD EPYC).", "r²SCAN relaxation of the stack in our DFT code, 10 runs (397 atoms): 468 to 921 s each on 16 vCPUs (AMD EPYC, Intel Xeon)."]}